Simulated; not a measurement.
{"formula": "MgNbTeO6", "space_group": "P-31c", "property": "magnetic ground state among collinear orders", "method": {"name": "r²SCAN", "program": "dft", "known_error": "On oxides and halides that come out as metals without a U in our tests, it told rightly whether a magnet has a net moment or is an antiferromagnet in 25 of 44, and gave moments to 32 of 38 that have no magnetic order. Its competing phases and elements may have used any of our builds. Put on one zero, their energies agreed within 0.13 meV per atom in nine of ten, but about one magnetic run in fifty ended in another state."}, "notes": ["The moments are spins alone, and a site's is that within a sphere whose radius is about 0.4 of its atom's shortest bond.", "The values with spin–orbit coupling rest on a further run, with no atom moved and the spins started along c. All the others leave it out.", "The polarisation is averaged over about 0.1 eV.", "Without a U, r²SCAN can turn an insulating oxide or halide with moments into a metal.", "r²SCAN can give a metal moments that are too large, or that the real one lacks, and can choose the wrong order."], "caution": "Some of these results are doubtful; see the notes after them.", "values": {"magnetic_order": "ferromagnetic", "kind_of_order_is_decided_in_this_method": false, "net_moment_μB_per_formula_unit": 0.99, "magnetisation_T": 0.11, "site_moments_μB": {"Nb": 0.16, "Te": 0.11, "O": 0.07}, "spin_polarisation_at_fermi_level_percent": 91, "with_spin_orbit": {"sizes_of_spin_moments_μB": {"Nb": 0.15}, "net_spin_moment_μB_per_formula_unit": 0.98}, "without_it_on_the_same_k_points": {"sizes_of_spin_moments_μB": {"Nb": 0.15}, "net_spin_moment_μB_per_formula_unit": 0.98}, "list_of_orders": [{"order": "parallel spins", "energy_meV_per_magnetic_atom": 0}, {"order": "spins opposed in half of the Nb–Nb pairs at 5.41 Å", "energy_meV_per_magnetic_atom": 0.1}, {"order": "spins opposed in all of the Nb–Nb pairs at 5.41 Å", "energy_meV_per_magnetic_atom": 0.2}, {"order": "no moments", "energy_meV_per_magnetic_atom": 51}]}, "structure": {"cell": {"a": 5.266, "c": 8.958}, "sites": [["Mg", "2b", 0, 0, 0], ["Nb", "2c", "1/3", "2/3", 0.25], ["Te", "2d", "2/3", "1/3", 0.25], ["O", "12i", 0.002, 0.3494, 0.1324]], "relaxed_in": "r²SCAN", "starting_structure": "a calculated one from the Alexandria database"}, "ground_state": {"method": "r²SCAN", "program": "dft", "energy_above_hull_meV_per_atom": 213}, "notes_on_the_results": {"notes": ["By their coarse meshes of k-points, the list's energies can be several meV off.", "One spin's valence bands overlap the other's conduction bands, or nearly do, so the crystal isn't a half-metal. For that and for its polarisation, the Fermi level is found with no smearing, since smearing would put it beyond both of those edges.", "The magnetic order is undecided, since the lowest states are too close to rank with confidence. One of them has opposed spins and no net moment, and the values are for another.", "This is the lowest state found from seven collinear starts. The list's distances and energies, per Nb, are from rougher runs with fewer k-points, on the structure relaxed from parallel spins. With the full k-points, and relaxed only where that promised a gain, the best other state (spins opposed in all of the pairs at 5.41 Å) lies 0.1 meV per Nb higher.", "The Nb ions lie on a symmetry axis and, by a rough count from the net moment, may have their d level partly filled, and no run started from a Jahn–Teller distortion that alternates from ion to ion. So r²SCAN could have missed a gap that needs such a distortion, or an order of the orbitals or charges.", "The majority spin has a gap of 1.52 eV, with the Fermi level within 0.05 eV of its lower edge.", "By the formula's charges, its Te has a partly filled s shell, so in the real crystal those ions may split into two valences, and have no moments. In our tests the lowest forms of BaBiO₃, SrBiO₃ and BiO₂ had two Bi sites and no moments."]}}